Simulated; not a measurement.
{"pair": "Se–Pd", "atomic_numbers": [34, 46], "series": ["Short-range repulsion between Se and another atom", "Short-range repulsion between Pd and another atom"], "about": "The energy of two neutral atoms as they're pushed together, over that of the separate atoms in the same method. It sets how an ion scatters and slows in plasma etching, sputtering and implantation. Each value is that of the lowest electronic state found with the nuclei at rest. A real collision can be too fast to stay in that state, and can eject electrons, and in a solid the neighbours change the last few eV.", "method": "All-electron calculations in PySCF, spin-unrestricted, with scalar relativity (spin-free X2C), Gaussian nuclei, density fitting and no spin–orbit coupling. The basis is Dyall's uncontracted all-electron triple-zeta one, to which we added even-tempered diffuse functions, and d and f functions in its gaps. It has no counterpoise correction. Of the functionals, r²SCAN is the main one, and only ωB97M-V has a term for dispersion.", "search": "At each distance r²SCAN searched the spins and the numbers of filled σ, π, δ and φ orbitals, in the like double-zeta basis, with real orbitals and the symmetry C2v. It moved one electron at a time, tried the neighbouring distances' configurations and orbitals, and tried opposite spins on the two atoms. The other methods ranked up to twelve of its configurations within 2 eV of its lowest, in that basis. Its own lowest few and each of theirs were then run in the triple-zeta basis, where each method gives its lowest. They all start from r²SCAN's orbitals, so they can miss a state that it puts higher or lacks, as where Hartree–Fock would part the two spins further, or slide into another of the same symmetry. No solution's stability was tested, so one may be a saddle point, and too high. For each free atom, up to eight within 2 eV were run in every method. A d-block atom was also run from every high-spin filling of its s and d orbitals, and of their hybrids. Under about 100 eV, Hartree–Fock then made a like search of its own for the pair, and gives the lower of its two results. MP2 and CCSD(T) weren't run on that search's states.", "correlated_methods": "CCSD(T) is unrestricted MP2 in the triple-zeta basis, plus the difference between CCSD(T) and MP2 in the double-zeta one, without its highest empty orbitals. For the pair it's the lowest over the configurations that are lowest in r²SCAN, ωB97M-V or MP2. A run with an amplitude over 0.6 has broken down, and isn't counted, for the pair or for an atom. CCSD(T) also needs the same Hartree–Fock determinant in both bases. So under 100 eV it isn't given where a jump in the difference between their MP2 correlation energies suggests otherwise, as at about 0.2% of points. MP2 and CCSD(T) correlate the outer 34 of the 80 electrons, and are given only at distances where a gap still lies between those and the rest. In MP2 tests of four heavy pairs that freeze shallow shells, that raised the repulsion by up to 4% at 20 to 110 eV, and by up to 16% at a few eV.", "formulas": "ZBL, Kr–C and Molière aren't calculations of this pair. They're the general screened Coulomb formulas that simulators of sputtering and implantation use, with the last two on Firsov's screening length, as in SDTrimSP's manual (Mutzke et al., report IPP 2019-02).", "numerical_checks": "A sample of 89 pairs was searched again, about twice as widely. Atoms with open d shells are the hardest to search, and there is one such atom in 39 of those pairs, and two in 14. Of the sample's 1845 distances, the second search was over 0.05 eV lower at 5 (at worst by 0.08 eV, for Mg–La at 2.2 Å, or 4% of its energy of 2.11 eV), and the first at 4 (at worst by 0.12 eV, for Br–Zr at 2 Å, or 7.1% of its energy of -1.67 eV). At 24 test geometries of 12 pairs, a much finer grid, exact integrals on the same density, and dropping fewer nearly dependent functions each moved r²SCAN's repulsion by at most 0.004 eV, and at most 0.7%.", "lab_check": "This sort of pair hasn't been checked against measurements, which we have only for pairs of noble gases. Pairs of noble gases missed our check against 26 curves of 14 pairs, which were fitted to the scattering of fast beams between 1954 and 1974, and mostly come from one review (Leonas, Sov. Phys. Usp. 15, 266 (1973)). At the middles of those curves, from 0.4 to 78 eV, r²SCAN's closest approach is off by a mean 5.4% (the mark was 5%, the signed mean is +3.7% and the worst 13%), CCSD(T)'s by 5.4% and the ZBL formula's by 9.7%. In its changes between pairs, of a mean 0.61 Å, r²SCAN is off by 21% (the mark was a third), with the right sign in 219 of the 222 over 0.1 Å.", "doubts": ["Some of these results are doubtful; see the notes after them."], "free_atoms_in_r²SCAN": {"Se": {"spin": 2, "highest_filled_level_eV": -5.98}, "Pd": {"spin": 0, "highest_filled_level_eV": -4.03, "spin_in_other_methods": {"Hartree–Fock": 2}}}, "energies_eV": [{"distance_Å": 0.3, "r²SCAN": 9602.2, "LDA": 9578.6, "PBE0": 9597.1, "ωB97M-V": 9602.8, "Hartree–Fock": 9614.0, "ZBL": 9773.4, "Kr–C": 9399.9, "Molière": 9920.4}, {"distance_Å": 0.35, "r²SCAN": 6430.3, "LDA": 6411.2, "PBE0": 6426.5, "ωB97M-V": 6431.4, "Hartree–Fock": 6439.6, "ZBL": 6561.2, "Kr–C": 6312.1, "Molière": 6961.2}, {"distance_Å": 0.4, "r²SCAN": 4528.4, "LDA": 4512.4, "PBE0": 4525.2, "ωB97M-V": 4529.2, "Hartree–Fock": 4536.1, "ZBL": 4558.1, "Kr–C": 4375.5, "Molière": 5038.8}, {"distance_Å": 0.45, "r²SCAN": 3237.2, "LDA": 3224.9, "PBE0": 3235.3, "ωB97M-V": 3238.3, "Hartree–Fock": 3244.6, "MP2": 3239.1, "CCSD(T)": 3240.0, "ZBL": 3254.6, "Kr–C": 3111.7, "Molière": 3729.1}, {"distance_Å": 0.5, "r²SCAN": 2300.3, "LDA": 2290.8, "PBE0": 2299.0, "ωB97M-V": 2301.4, "Hartree–Fock": 2304.7, "MP2": 2300.2, "CCSD(T)": 2300.9, "ZBL": 2376.3, "Kr–C": 2260.5, "Molière": 2805.3}, {"distance_Å": 0.6, "r²SCAN": 1247.0, "LDA": 1240.3, "PBE0": 1246.6, "ωB97M-V": 1248.2, "Hartree–Fock": 1250.5, "MP2": 1246.4, "CCSD(T)": 1247.0, "ZBL": 1334.8, "Kr–C": 1255.5, "Molière": 1643.2}, {"distance_Å": 0.7, "r²SCAN": 735.7, "LDA": 730.5, "PBE0": 735.6, "ωB97M-V": 736.9, "Hartree–Fock": 739.2, "MP2": 735.2, "CCSD(T)": 735.8, "ZBL": 790.1, "Kr–C": 735.0, "Molière": 993.6}, {"distance_Å": 0.8, "r²SCAN": 453.4, "LDA": 449.1, "PBE0": 453.5, "ωB97M-V": 454.6, "Hartree–Fock": 457.1, "MP2": 453.1, "CCSD(T)": 453.7, "ZBL": 486.3, "Kr–C": 447.4, "Molière": 614.1}, {"distance_Å": 0.9, "r²SCAN": 282.9, "LDA": 279.3, "PBE0": 283.3, "ωB97M-V": 284.2, "Hartree–Fock": 287.3, "MP2": 282.6, "CCSD(T)": 283.5, "ZBL": 308.5, "Kr–C": 280.3, "Molière": 385.7}, {"distance_Å": 1.0, "r²SCAN": 174.2, "LDA": 171.3, "PBE0": 174.6, "ωB97M-V": 175.4, "Hartree–Fock": 178.1, "MP2": 173.8, "CCSD(T)": 174.6, "ZBL": 200.7, "Kr–C": 179.4, "Molière": 245.4}, {"distance_Å": 1.1, "r²SCAN": 106.5, "LDA": 104.2, "PBE0": 106.9, "ωB97M-V": 107.7, "Hartree–Fock": 109.5, "MP2": 106.2, "CCSD(T)": 106.8, "ZBL": 133.5, "Kr–C": 116.8, "Molière": 157.7}, {"distance_Å": 1.2, "r²SCAN": 64.96, "LDA": 62.94, "PBE0": 65.49, "ωB97M-V": 66.37, "Hartree–Fock": 67.98, "MP2": 64.57, "CCSD(T)": 65.38, "ZBL": 90.49, "Kr–C": 76.93, "Molière": 102.1}, {"distance_Å": 1.3, "r²SCAN": 39.28, "LDA": 37.54, "PBE0": 39.84, "ωB97M-V": 40.64, "Hartree–Fock": 42.57, "MP2": 38.97, "CCSD(T)": 39.73, "ZBL": 62.43, "Kr–C": 51.2, "Molière": 66.65}, {"distance_Å": 1.4, "r²SCAN": 23.23, "LDA": 21.69, "PBE0": 23.8, "ωB97M-V": 24.54, "Hartree–Fock": 26.5, "MP2": 22.98, "CCSD(T)": 23.71, "ZBL": 43.76, "Kr–C": 34.34, "Molière": 43.74}, {"distance_Å": 1.5, "r²SCAN": 13.05, "LDA": 11.67, "PBE0": 13.63, "ωB97M-V": 14.32, "Hartree–Fock": 16.29, "MP2": 12.88, "CCSD(T)": 13.57, "ZBL": 31.13, "Kr–C": 23.18, "Molière": 28.86}, {"distance_Å": 1.6, "r²SCAN": 6.563, "LDA": 5.318, "PBE0": 7.15, "ωB97M-V": 7.791, "Hartree–Fock": 9.747, "MP2": 6.469, "CCSD(T)": 7.111, "ZBL": 22.45, "Kr–C": 15.73, "Molière": 19.12}, {"distance_Å": 1.8, "r²SCAN": -0.109, "LDA": -1.135, "PBE0": 0.481, "ωB97M-V": 1.045, "Hartree–Fock": 2.914, "MP2": -0.031, "CCSD(T)": 0.473, "ZBL": 12.09, "Kr–C": 7.336, "Molière": 8.492}, {"distance_Å": 2.0, "r²SCAN": -2.497, "LDA": -3.361, "PBE0": -1.917, "ωB97M-V": -1.411, "Hartree–Fock": 0.325, "MP2": -2.24, "CCSD(T)": -1.898, "ZBL": 6.772, "Kr–C": 3.468, "Molière": 3.818}], "closest_approach": {"about": "The turning point of a head-on collision with that energy in the centre-of-mass frame, by interpolating each method's energies.", "values": [{"energy_eV": 1, "distance_Å": {"r²SCAN": 1.749, "LDA": 1.709, "PBE0": 1.774, "ωB97M-V": 1.802, "Hartree–Fock": 1.911, "MP2": 1.75, "CCSD(T)": 1.774, "ZBL": 2.735, "Kr–C": 2.338, "Molière": 2.341}, "formulas'_errors_in_%_of_r²SCAN's_distance": {"ZBL": 56.4, "Kr–C": 33.7, "Molière": 33.9}, "of_the_methods_but_Hartree–Fock": {"spread_in_%_of_r²SCAN's_distance": 5.4, "against_ZBL": "all stop the atoms closer together"}}, {"energy_eV": 3, "distance_Å": {"r²SCAN": 1.682, "LDA": 1.652, "PBE0": 1.7, "ωB97M-V": 1.719, "Hartree–Fock": 1.796, "MP2": 1.681, "CCSD(T)": 1.699, "ZBL": 2.3, "Kr–C": 2.039, "Molière": 2.061}, "formulas'_errors_in_%_of_r²SCAN's_distance": {"ZBL": 36.7, "Kr–C": 21.2, "Molière": 22.5}, "of_the_methods_but_Hartree–Fock": {"spread_in_%_of_r²SCAN's_distance": 4.0, "against_ZBL": "all stop the atoms closer together"}}, {"energy_eV": 10, "distance_Å": {"r²SCAN": 1.541, "LDA": 1.522, "PBE0": 1.55, "ωB97M-V": 1.561, "Hartree–Fock": 1.595, "MP2": 1.539, "CCSD(T)": 1.55, "ZBL": 1.864, "Kr–C": 1.718, "Molière": 1.759}, "formulas'_errors_in_%_of_r²SCAN's_distance": {"ZBL": 20.9, "Kr–C": 11.5, "Molière": 14.1}, "of_the_methods_but_Hartree–Fock": {"spread_in_%_of_r²SCAN's_distance": 2.5, "against_ZBL": "all stop the atoms closer together"}}, {"energy_eV": 30, "distance_Å": {"r²SCAN": 1.352, "LDA": 1.342, "PBE0": 1.356, "ωB97M-V": 1.361, "Hartree–Fock": 1.374, "MP2": 1.35, "CCSD(T)": 1.355, "ZBL": 1.511, "Kr–C": 1.434, "Molière": 1.491}, "formulas'_errors_in_%_of_r²SCAN's_distance": {"ZBL": 11.8, "Kr–C": 6.1, "Molière": 10.2}, "of_the_methods_but_Hartree–Fock": {"spread_in_%_of_r²SCAN's_distance": 1.4, "against_ZBL": "all stop the atoms closer together"}}, {"energy_eV": 100, "distance_Å": {"r²SCAN": 1.113, "LDA": 1.108, "PBE0": 1.114, "ωB97M-V": 1.115, "Hartree–Fock": 1.119, "MP2": 1.112, "CCSD(T)": 1.114, "ZBL": 1.174, "Kr–C": 1.137, "Molière": 1.205}, "formulas'_errors_in_%_of_r²SCAN's_distance": {"ZBL": 5.5, "Kr–C": 2.2, "Molière": 8.3}, "of_the_methods_but_Hartree–Fock": {"spread_in_%_of_r²SCAN's_distance": 0.6, "against_ZBL": "all stop the atoms closer together"}}, {"energy_eV": 300, "distance_Å": {"r²SCAN": 0.888, "LDA": 0.885, "PBE0": 0.888, "ωB97M-V": 0.889, "Hartree–Fock": 0.891, "MP2": 0.887, "CCSD(T)": 0.888, "ZBL": 0.906, "Kr–C": 0.885, "Molière": 0.955}, "formulas'_errors_in_%_of_r²SCAN's_distance": {"ZBL": 2.1, "Kr–C": -0.3, "Molière": 7.6}, "of_the_methods_but_Hartree–Fock": {"spread_in_%_of_r²SCAN's_distance": 0.4, "against_ZBL": "all stop the atoms closer together"}}, {"energy_eV": 1000, "distance_Å": {"r²SCAN": 0.64, "LDA": 0.639, "PBE0": 0.64, "ωB97M-V": 0.641, "Hartree–Fock": 0.641, "MP2": 0.64, "CCSD(T)": 0.64, "ZBL": 0.654, "Kr–C": 0.641, "Molière": 0.699}, "formulas'_errors_in_%_of_r²SCAN's_distance": {"ZBL": 2.1, "Kr–C": 0.2, "Molière": 9.1}, "of_the_methods_but_Hartree–Fock": {"spread_in_%_of_r²SCAN's_distance": 0.2, "against_ZBL": "all stop the atoms closer together"}}, {"energy_eV": 3000, "distance_Å": {"r²SCAN": 0.4611, "LDA": 0.4606, "PBE0": 0.4611, "ωB97M-V": 0.4612, "Hartree–Fock": 0.4615, "MP2": 0.4609, "CCSD(T)": 0.4609, "ZBL": 0.4626, "Kr–C": 0.4556, "Molière": 0.488}, "formulas'_errors_in_%_of_r²SCAN's_distance": {"ZBL": 0.3, "Kr–C": -1.2, "Molière": 5.8}, "of_the_methods_but_Hartree–Fock": {"spread_in_%_of_r²SCAN's_distance": 0.1, "against_ZBL": "all stop the atoms closer together"}}]}, "momentum_transfer_cross_section": {"about": "The classical scattering integral of 1 − cos θ over the impact area, at that energy in the centre-of-mass frame, by our own quadrature. A calculated curve counts only where it's positive, so the pair's attraction is left out. The nuclear stopping is the energy that the moving atom loses to one at rest, integrated over the impact area, and so is that area times half its loss in a head-on collision. It's for the elements' mean masses, and leaves out electronic stopping.", "values": [{"energy_eV": 100, "area_Å²": {"r²SCAN": 4.43, "LDA": 4.39, "PBE0": 4.44, "ωB97M-V": 4.46, "Hartree–Fock": 4.48, "MP2": 4.42, "CCSD(T)": 4.44, "ZBL": 5.04, "Kr–C": 4.68, "Molière": 5.19}, "formulas'_errors_in_%_of_r²SCAN's_area": {"ZBL": 13.6, "Kr–C": 5.7, "Molière": 17.1}, "nuclear_stopping": {"Se on Pd": {"energy_in_the_laboratory_eV": 174, "eV_Å²": {"r²SCAN": 378.0, "ZBL": 429.0}}, "Pd on Se": {"energy_in_the_laboratory_eV": 235, "eV_Å²": {"r²SCAN": 509.0, "ZBL": 578.0}}}}, {"energy_eV": 300, "area_Å²": {"r²SCAN": 2.92, "LDA": 2.9, "PBE0": 2.92, "ωB97M-V": 2.92, "Hartree–Fock": 2.93, "MP2": 2.91, "CCSD(T)": 2.92, "ZBL": 3.07, "Kr–C": 2.93, "Molière": 3.36}, "formulas'_errors_in_%_of_r²SCAN's_area": {"ZBL": 5.4, "Kr–C": 0.3, "Molière": 15.3}, "nuclear_stopping": {"Se on Pd": {"energy_in_the_laboratory_eV": 523, "eV_Å²": {"r²SCAN": 745.0, "ZBL": 786.0}}, "Pd on Se": {"energy_in_the_laboratory_eV": 704, "eV_Å²": {"r²SCAN": 1000.0, "ZBL": 1060.0}}}}, {"energy_eV": 1000, "area_Å²": {"r²SCAN": 1.61, "LDA": 1.6, "PBE0": 1.61, "ωB97M-V": 1.61, "Hartree–Fock": 1.61, "MP2": 1.61, "CCSD(T)": 1.61, "ZBL": 1.66, "Kr–C": 1.6, "Molière": 1.89}, "formulas'_errors_in_%_of_r²SCAN's_area": {"ZBL": 3.2, "Kr–C": -0.9, "Molière": 17.4}, "nuclear_stopping": {"Se on Pd": {"energy_in_the_laboratory_eV": 1742, "eV_Å²": {"r²SCAN": 1370.0, "ZBL": 1420.0}}, "Pd on Se": {"energy_in_the_laboratory_eV": 2348, "eV_Å²": {"r²SCAN": 1850.0, "ZBL": 1910.0}}}}, {"energy_eV": 3000, "area_Å²": {"r²SCAN": 0.846, "LDA": 0.844, "PBE0": 0.846, "ωB97M-V": 0.846, "Hartree–Fock": 0.847, "MP2": 0.846, "CCSD(T)": 0.846, "ZBL": 0.867, "Kr–C": 0.839, "Molière": 0.984}, "formulas'_errors_in_%_of_r²SCAN's_area": {"ZBL": 2.5, "Kr–C": -0.9, "Molière": 16.4}, "nuclear_stopping": {"Se on Pd": {"energy_in_the_laboratory_eV": 5226, "eV_Å²": {"r²SCAN": 2160.0, "ZBL": 2220.0}}, "Pd on Se": {"energy_in_the_laboratory_eV": 7043, "eV_Å²": {"r²SCAN": 2910.0, "ZBL": 2990.0}}}}]}, "electronic_states": {"about": "In r²SCAN. The screening is the energy as a share of the bare nuclei's repulsion. The spin is the excess of electrons with one spin over those with the other, or 2S. Where S² is well over S(S + 1), the determinant mixes several spin states, and its spin needn't be the true ground state's. Other methods' spins are given where their lowest configuration's differs. A dipole is positive if the second atom's end is. The next configuration's energy is over the lowest's, and is given only where one that was run lies within 1 eV. It has to differ in its numbers of σ, π, δ or φ electrons, or of doubly filled orbitals.", "values": [{"distance_Å": 0.3, "screening": 0.128, "electrons": "30 σ, 36 π, 12 δ, 2 φ", "spin": 0, "S²": 1.0, "highest_filled_level_eV": -5.49, "dipole_D": -1.96, "spin_in_other_methods": {"LDA": 2, "PBE0": 2, "ωB97M-V": 2, "Hartree–Fock": 2}, "next_configuration_eV": 0.93, "starts_tried": 9}, {"distance_Å": 0.35, "screening": 0.0999, "electrons": "30 σ, 36 π, 12 δ, 2 φ", "spin": 0, "S²": 1.0, "highest_filled_level_eV": -0.31, "dipole_D": -1.35, "spin_in_other_methods": {"LDA": 2, "PBE0": 2, "ωB97M-V": 2, "Hartree–Fock": 2}, "next_configuration_eV": 0.83, "starts_tried": 19}, {"distance_Å": 0.4, "screening": 0.0804, "electrons": "31 σ, 36 π, 12 δ, 1 φ", "spin": 2, "S²": 2.0, "highest_filled_level_eV": -1.0, "dipole_D": -0.88, "spin_in_other_methods": {"LDA": 0, "PBE0": 0, "ωB97M-V": 0, "Hartree–Fock": 0}, "next_configuration_eV": 0.04, "starts_tried": 12}, {"distance_Å": 0.45, "screening": 0.0647, "electrons": "32 σ, 36 π, 12 δ", "spin": 0, "S²": 0.0, "highest_filled_level_eV": -6.12, "dipole_D": -1.78, "starts_tried": 7}, {"distance_Å": 0.5, "screening": 0.0511, "electrons": "32 σ, 36 π, 12 δ", "spin": 0, "S²": 0.0, "highest_filled_level_eV": -6.73, "dipole_D": -1.07, "starts_tried": 5}, {"distance_Å": 0.6, "screening": 0.0332, "electrons": "32 σ, 36 π, 12 δ", "spin": 0, "S²": 0.0, "highest_filled_level_eV": -5.96, "dipole_D": -1.43, "starts_tried": 5}, {"distance_Å": 0.7, "screening": 0.0229, "electrons": "32 σ, 36 π, 12 δ", "spin": 0, "S²": 0.0, "highest_filled_level_eV": -6.27, "dipole_D": -1.75, "starts_tried": 5}, {"distance_Å": 0.8, "screening": 0.0161, "electrons": "32 σ, 36 π, 12 δ", "spin": 0, "S²": 0.0, "highest_filled_level_eV": -6.74, "dipole_D": -1.19, "starts_tried": 5}, {"distance_Å": 0.9, "screening": 0.0113, "electrons": "32 σ, 36 π, 12 δ", "spin": 0, "S²": 0.0, "highest_filled_level_eV": -6.03, "dipole_D": 0.54, "starts_tried": 9}, {"distance_Å": 1.0, "screening": 0.00774, "electrons": "33 σ, 35 π, 12 δ", "spin": 2, "S²": 2.01, "highest_filled_level_eV": -5.23, "dipole_D": -0.83, "spin_in_other_methods": {"LDA": 0, "PBE0": 0, "ωB97M-V": 0, "Hartree–Fock": 0, "MP2": 0, "CCSD(T)": 0}, "next_configuration_eV": 0.09, "starts_tried": 12}, {"distance_Å": 1.1, "screening": 0.0052, "electrons": "33 σ, 35 π, 12 δ", "spin": 2, "S²": 2.01, "highest_filled_level_eV": -4.89, "dipole_D": -0.13, "next_configuration_eV": 0.27, "starts_tried": 11}, {"distance_Å": 1.2, "screening": 0.00346, "electrons": "34 σ, 34 π, 12 δ", "spin": 2, "S²": 2.01, "highest_filled_level_eV": -5.15, "dipole_D": -0.36, "next_configuration_eV": 0.29, "starts_tried": 11}, {"distance_Å": 1.3, "screening": 0.00227, "electrons": "34 σ, 34 π, 12 δ", "spin": 2, "S²": 2.01, "highest_filled_level_eV": -5.36, "dipole_D": 0.26, "next_configuration_eV": 0.66, "starts_tried": 10}, {"distance_Å": 1.4, "screening": 0.00144, "electrons": "34 σ, 34 π, 12 δ", "spin": 2, "S²": 2.01, "highest_filled_level_eV": -5.49, "dipole_D": 0.72, "next_configuration_eV": 0.88, "starts_tried": 10}, {"distance_Å": 1.5, "screening": 0.000869, "electrons": "34 σ, 34 π, 12 δ", "spin": 2, "S²": 2.01, "highest_filled_level_eV": -5.57, "dipole_D": 1.06, "next_configuration_eV": 0.98, "starts_tried": 12}, {"distance_Å": 1.6, "screening": 0.000466, "electrons": "34 σ, 34 π, 12 δ", "spin": 2, "S²": 2.01, "highest_filled_level_eV": -5.6, "dipole_D": 1.32, "next_configuration_eV": 0.99, "starts_tried": 17}, {"distance_Å": 1.8, "screening": -8.7e-06, "electrons": "34 σ, 34 π, 12 δ", "spin": 2, "S²": 2.01, "highest_filled_level_eV": -5.58, "dipole_D": 1.72, "next_configuration_eV": 0.87, "starts_tried": 17}, {"distance_Å": 2.0, "screening": -0.000222, "electrons": "34 σ, 34 π, 12 δ", "spin": 2, "S²": 2.01, "highest_filled_level_eV": -5.53, "dipole_D": 2.03, "next_configuration_eV": 0.68, "starts_tried": 16}]}, "convergence_with_the_basis": [{"distance_Å": 0.45, "r²SCAN_eV": {"double_zeta": 3265.5, "triple_zeta": 3237.2, "quadruple_zeta": 3233.5}, "triple_over_quadruple_in_%": 0.1}, {"distance_Å": 0.9, "r²SCAN_eV": {"double_zeta": 285.2, "triple_zeta": 282.9, "quadruple_zeta": 281.9}, "triple_over_quadruple_in_%": 0.4}, {"distance_Å": 1.4, "r²SCAN_eV": {"double_zeta": 23.62, "triple_zeta": 23.23, "quadruple_zeta": 23.14}, "triple_over_quadruple_in_%": 0.4}, {"distance_Å": 1.6, "r²SCAN_eV": {"double_zeta": 6.758, "triple_zeta": 6.563, "quadruple_zeta": 6.512}, "triple_over_quadruple_in_%": 0.8}], "against_VASP": {"about": "How close VASP's PAW files can come. These are other runs than those above: r²SCAN without spin and with Fermi smearing of 0.3 eV, for the pair and its atoms, so that both codes treat spin and occupations alike. The values are free energies. VASP had its PBE-made files, a cubic box of 11 Å and the stated cutoff. Its error is against PySCF with all electrons, and includes those of its frozen cores, its overlapping spheres, its cutoff and its box, and that of PySCF's basis. The box's reached 3.5% in tests with Cs, at 3 eV. VASP's error is given as a percentage only where the all-electron repulsion is over 3 eV. A null is a run that didn't converge or finish, as VASP's may not where its spheres overlap far.", "values": [{"distance_Å": 1.0, "all_electrons_eV": 174.0, "VASP_eV": {"Se and Pd at 400 eV": 96.94, "Se and Pd_pv at 400 eV": 115.8, "Se_sv_GW and Pd_sv_GW at 900 eV": 189.2}, "error_in_%": {"Se and Pd at 400 eV": -44.3, "Se and Pd_pv at 400 eV": -33.4, "Se_sv_GW and Pd_sv_GW at 900 eV": 8.8}}, {"distance_Å": 1.1, "all_electrons_eV": 106.2, "VASP_eV": {"Se and Pd at 400 eV": 67.07, "Se and Pd_pv at 400 eV": 76.72, "Se_sv_GW and Pd_sv_GW at 900 eV": 110.3}, "error_in_%": {"Se and Pd at 400 eV": -36.9, "Se and Pd_pv at 400 eV": -27.8, "Se_sv_GW and Pd_sv_GW at 900 eV": 3.8}}, {"distance_Å": 1.2, "all_electrons_eV": 64.85, "VASP_eV": {"Se and Pd at 400 eV": 46.76, "Se and Pd_pv at 400 eV": 51.52, "Se_sv_GW and Pd_sv_GW at 900 eV": 66.01}, "error_in_%": {"Se and Pd at 400 eV": -27.9, "Se and Pd_pv at 400 eV": -20.6, "Se_sv_GW and Pd_sv_GW at 900 eV": 1.8}}, {"distance_Å": 1.3, "all_electrons_eV": 39.3, "VASP_eV": {"Se and Pd at 400 eV": 32.08, "Se and Pd_pv at 400 eV": 34.25, "Se_sv_GW and Pd_sv_GW at 900 eV": 39.75}, "error_in_%": {"Se and Pd at 400 eV": -18.4, "Se and Pd_pv at 400 eV": -12.8, "Se_sv_GW and Pd_sv_GW at 900 eV": 1.2}}, {"distance_Å": 1.4, "all_electrons_eV": 23.28, "VASP_eV": {"Se and Pd at 400 eV": 20.84, "Se and Pd_pv at 400 eV": 21.78, "Se_sv_GW and Pd_sv_GW at 900 eV": 23.48}, "error_in_%": {"Se and Pd at 400 eV": -10.5, "Se and Pd_pv at 400 eV": -6.4, "Se_sv_GW and Pd_sv_GW at 900 eV": 0.8}}, {"distance_Å": 1.5, "all_electrons_eV": 13.11, "VASP_eV": {"Se and Pd at 400 eV": 12.38, "Se and Pd_pv at 400 eV": 12.85, "Se_sv_GW and Pd_sv_GW at 900 eV": 13.17}, "error_in_%": {"Se and Pd at 400 eV": -5.6, "Se and Pd_pv at 400 eV": -2.0, "Se_sv_GW and Pd_sv_GW at 900 eV": 0.4}}, {"distance_Å": 1.6, "all_electrons_eV": 6.618, "VASP_eV": {"Se and Pd at 400 eV": 6.395, "Se and Pd_pv at 400 eV": 6.669, "Se_sv_GW and Pd_sv_GW at 900 eV": 6.61}, "error_in_%": {"Se and Pd at 400 eV": -3.4, "Se and Pd_pv at 400 eV": 0.8, "Se_sv_GW and Pd_sv_GW at 900 eV": -0.1}}, {"distance_Å": 1.8, "all_electrons_eV": -0.085, "VASP_eV": {"Se and Pd at 400 eV": -0.158, "Se and Pd_pv at 400 eV": -0.075, "Se_sv_GW and Pd_sv_GW at 900 eV": -0.114}}, {"distance_Å": 2.0, "all_electrons_eV": -2.532, "VASP_eV": {"Se and Pd at 400 eV": -2.599, "Se and Pd_pv at 400 eV": -2.557, "Se_sv_GW and Pd_sv_GW at 900 eV": -2.554}}, {"distance_Å": 2.2, "all_electrons_eV": -3.151, "VASP_eV": {"Se and Pd at 400 eV": -3.207, "Se and Pd_pv at 400 eV": -3.17, "Se_sv_GW and Pd_sv_GW at 900 eV": -3.166}}]}, "notes_on_the_results": {"doubts": ["At 0.35 Å the outermost electron's level is bound by under 1 eV, if at all, so the basis may hold it too tightly."]}, "run_times": ["a free atom's levels in PySCF, in r²SCAN and then Hartree–Fock, to choose its frozen core, 2 runs (1 atoms): 4 to 7 s each on 16 vCPUs (AMD EPYC).", "all-electron runs of a free atom in PySCF: a search of its configurations in r²SCAN, and then LDA, PBE0, ωB97M-V, Hartree–Fock, MP2 and CCSD(T), 2 runs (1 atoms): 25 to 96 s each on 16 vCPUs (AMD EPYC).", "all-electron runs of the pair at each distance in PySCF: a search of its configurations in r²SCAN, and then LDA, PBE0, ωB97M-V, Hartree–Fock, MP2 and CCSD(T) (2 atoms): 4,400 s on 32 vCPUs (Intel Xeon).", "a search of the pair's configurations, in all-electron Hartree–Fock in PySCF (2 atoms): 1,309 s on 16 vCPUs (Intel Xeon).", "all-electron runs of a free atom in PySCF, from each high-spin filling of its s and d orbitals: r²SCAN, LDA, PBE0, ωB97M-V, Hartree–Fock, MP2 and CCSD(T) (1 atoms): 70 s on 16 vCPUs (AMD EPYC).", "all-electron r²SCAN single points without spin in PySCF, of the pair and its atoms (2 atoms): 140 s on 16 vCPUs (Intel Xeon)."]}